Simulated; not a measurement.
{"molecule": "LaCl2(NCO)", "what": "The cross section and rate for the ionisation of dichloro(isocyanato)lanthanum by electrons, with its polarisability, in the gas", "formula": "CCl2LaNO", "ligands": {"NCO": "isocyanato"}, "about": "Each species is calculated as one molecule in vacuum, in its lowest form found. Molecules are chosen to fill series, and some have never been made.", "series": ["The ions of MCl2(NCO), in the gas", "The ions of LaCl2X, in the gas", "The ions of LaCl₃₋ₙ(NCO)ₙ, in the gas"], "method": {"structure": "The lowest form found of the neutral, a singlet, from starts that the learned potential OrbMol-v2 proposed. It was relaxed in ωB97X-D3(BJ), in PySCF.", "cross_section": "The binary-encounter-Bethe (BEB) model of Kim and Rudd (Phys. Rev. A 50, 3954), a formula with no fitted constant, on the binding and kinetic energies of Hartree–Fock orbitals from PySCF 2.15.1. Those are in def2-TZVP. The level with the largest share (98%) of the orbital that ωB97X-D3(BJ)'s ion lacks is moved to ωB97M-V's vertical ionisation energy, as is any that lies above that, and the others keep Hartree–Fock's energies, which are often too deep. The rates depend strongly on those levels, so they're rougher than the peak. It's the total over all the ions that a collision gives, but leaves out excitation followed by autoionisation. Orbitals of like energies are listed together. Atoms beyond Ne have that basis uncontracted, and SBKJC core potentials, after Huo and Kim (Chem. Phys. Lett. 319, 576). Ionisation from those cores is left out.", "on_G₀W₀'s_levels": "The same sum, on ωB97X-D3(BJ)'s orbitals in that basis, with their binding energies from PySCF's G₀W₀ (density-fitted, by analytic continuation), and with no level moved. Each estimates a band of the photoelectron spectrum, without spin–orbit coupling, though beyond about 20 eV a real band often breaks up into satellites. Levels that DFT puts deeper than 40 eV only keep DFT's energies, and are marked so. A level's make-up is Löwdin's, in the free atoms' orbitals.", "dipole_and_polarisability": "ωB97M-V without its VV10 term, in PySCF, with all electrons in x2c-TZVPPall and diffuse functions. The polarisability is the electronic part alone, from the dipole in small static fields."}, "checks_against_measurements": ["On 1 measured peak cross section of a transition metal's compound, BEB on Hartree–Fock's levels is off by 0.30 Å² (2.0%), but that is too few to judge. BEB on G₀W₀'s levels is off by 9.7%.", "The rates, and the cross sections away from the peak, aren't checked.", "On 23 measured first photoelectron bands of transition metals' compounds (mostly closed shells), G₀W₀ is off by a mean of 0.25 eV (2.6%) and at most 0.7 eV, which passes the limit of 5% that was set beforehand. Their deeper levels aren't checked.", "On 16 measured polarisabilities (of hydrides, halides, three metallocenes and OsO4), ωB97M-V is off by a mean of 0.31 Å³ (3.6%), which passes the limit of 6% that was set beforehand, as do its trends. It had no case like this one, so this counts as unchecked."], "vertical_ionisation_energy_eV": {"ωB97M-V": 10.62, "PBE0-D3(BJ)": 10.27, "r²SCAN-D4": 9.93, "B2GP-PLYP-D3(BJ)": 10.73, "CCSD(T)": 10.66}, "Hartree–Fock_orbitals_[binding_eV,kinetic_eV,electrons]": [[11.6, 46.0, 2, "moved to the ionisation energy"], [11.8, 46.4, 2], [12.3, 23.1, 6], [12.5, 21.3, 2], [12.9, 25.7, 2], [13.2, 23.1, 2], [17.1, 46.5, 4], [17.2, 52.6, 2], [19.7, 70.2, 2], [27.1, 20.9, 2], [27.9, 19.4, 2], [29.9, 24.1, 4], [30.9, 18.1, 2], [33.3, 55.6, 2], [39.4, 74.9, 2], [50.4, 17.0, 2], [309.7, 435.9, 2], [423.3, 601.9, 2], [560.4, 794.4, 2]], "BEB_cross_section_Å²": {"12 eV": 0.143, "15 eV": 1.99, "20 eV": 5.31, "30 eV": 9.8, "50 eV": 13.8, "70 eV": 14.8, "100 eV": 14.5, "200 eV": 11.6, "500 eV": 6.87, "1000 eV": 4.17}, "its_peak": {"eV": 77, "Å²": 14.8}, "BEB_rate_coefficient_for_Maxwellian_electrons_m³_per_s": {"kT = 2 eV": {"value": 2.5e-16, "with_the_methods'_highest_and_lowest_ionisation_energies": [2.5e-16, 2.9e-16]}, "kT = 3 eV": {"value": 2.5e-15, "with_the_methods'_highest_and_lowest_ionisation_energies": [2.5e-15, 2.7e-15]}, "kT = 5 eV": {"value": 1.8e-14, "with_the_methods'_highest_and_lowest_ionisation_energies": [1.8e-14, 1.9e-14]}, "kT = 10 eV": {"value": 9.9e-14, "with_the_methods'_highest_and_lowest_ionisation_energies": [9.8e-14, 1e-13]}}, "on_G₀W₀'s_levels": {"G₀W₀_levels_[binding_eV,kinetic_eV,electrons,make-up]": [[10.8, 49.8, 4, "54% N 2p, 35% O 2p"], [11.5, 23.3, 6, "94% Cl 3p"], [11.8, 21.5, 2, "89% Cl 3p"], [12.1, 25.6, 2, "78% Cl 3p"], [12.3, 23.1, 2, "86% Cl 3p"], [15.1, 53.3, 2, "50% N 2p"], [15.5, 45.9, 4, "42% O 2p, 38% C 2p"], [17.2, 71.3, 2, "59% O 2p, 21% O 2s"], [23.5, 17.9, 4, "79% Cl 3s"], [27.1, 38.9, 2, "51% La 5p"], [27.5, 24.6, 2, "98% La 5p"], [27.7, 20.4, 2, "79% La 5p"], [28.4, 44.5, 2, "36% La 5p, 33% N 2s"], [33.5, 76.1, 2, "56% O 2s"], [45.5, 17.3, 2, "98% La 5s", "DFT's"], [282.9, 435.2, 2, "99% C 1s", "DFT's"], [392.0, 601.3, 2, "100% N 1s", "DFT's"], [523.8, 793.7, 2, "100% O 1s", "DFT's"]], "BEB_cross_section_Å²": {"12 eV": 0.361, "15 eV": 2.73, "20 eV": 6.61, "30 eV": 11.7, "50 eV": 16.0, "70 eV": 16.9, "100 eV": 16.4, "200 eV": 13.0, "500 eV": 7.6, "1000 eV": 4.6}, "its_peak": {"eV": 74, "Å²": 16.9}, "BEB_rate_coefficient_for_Maxwellian_electrons_m³_per_s": {"kT = 2 eV": 3.6e-16, "kT = 3 eV": 3.4e-15, "kT = 5 eV": 2.3e-14, "kT = 10 eV": 1.2e-13}, "agreement": "Its first level, at 10.79 eV, is 2% above ωB97M-V's vertical ionisation energy. Its peak is 14% above that on Hartree–Fock's levels, and its rate at kT = 3 eV is 35% above theirs."}, "in_ωB97M-V": {"dipole_moment_D": 1.87, "mean_polarisability_Å³": 14.1}, "atoms_in_ωB97X-D3(BJ)_Å": "La 0.000 0.000 0.000; Cl -0.878 0.809 -2.309; Cl 2.400 -0.974 0.218; O -3.072 -0.821 3.429; C -2.301 -0.604 2.575; N -1.508 -0.377 1.698", "run_times": ["ωB97X-D3(BJ) relaxations of a neutral species, with its vibrations, and its single points in four functionals and with spin–orbit coupling, and its ions at that structure, its Hartree–Fock orbitals and its dipole in small fields, in PySCF (6 atoms): 497 s on 8 vCPUs (AMD EPYC).", "ωB97X-D3(BJ) single points of a neutral and its cation, with the neutral's Hartree–Fock orbitals and G0W0 levels, in PySCF (6 atoms): 82 s on 4 vCPUs (AMD EPYC)."]}